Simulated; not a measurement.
{"material": "amorphous Si₆₈Nb₂₇La₅ oxide", "nominal_atomic_percent": {"La": 1.61, "Nb": 8.68, "O": 67.85, "Si": 21.86}, "how_its_cells_were_made": "The learned potential PET-MAD-S 1.6 cooled 6 melts of about 98 atoms (starting temperature 4100 to 4500 K) at 90 to 99 K/ps, with its pressure corrected to DFT's, to 45% of their starting temperature, and then to 300 K in a few ps. VASP, in r²SCAN+rVV10 without spin, then relaxed each glass's atoms and volume at 0 K. Springs kept the hot anions from pairing. So fast a quench leaves more disorder than a real glass has, and the composition may really crystallise or unmix.", "cell": "Number 6 of 6. One cell's values scatter about the glass's.", "atoms_in_the_cell": {"La": 1, "Nb": 9, "O": 66, "Si": 21}, "structure": {"method": "A learned potential's quench, last relaxed in r²SCAN+rVV10 by our DFT code.", "cubic_cell_side_angstrom": 11.609, "positions_angstrom": {"La": [[4.88, 1.85, 7.95]], "Nb": [[10.05, 4.82, 1.08], [1.44, 1.86, 4.73], [3.88, 4.48, 10.15], [8.39, 1.45, 6.61], [0.15, 10.54, 11.43], [3.02, 7.37, 8.18], [8.71, 9.32, 6.3], [4.28, 8.46, 3.45], [9.64, 0.79, 3.29]], "O": [[2.15, 3.87, 10.84], [3.08, 9.74, 2.79], [9.27, 1.49, 1.59], [6.16, 0.29, 10.24], [2.91, 7.28, 4.13], [7.35, 1.35, 8.29], [3.48, 0.08, 8.61], [10.19, 7.95, 2.93], [6.07, 4.99, 2.01], [8.4, 3.36, 6.5], [8.73, 11.17, 6.17], [4.56, 8.45, 7.85], [1.9, 7.39, 6.61], [9.83, 10.53, 3.25], [6.65, 2.97, 3.65], [10.81, 4.04, 7.18], [5.06, 0.72, 3.63], [6.7, 6.94, 0.29], [4.9, 8.6, 5.24], [1.57, 10.46, 10.25], [4.45, 5.59, 0.01], [0.61, 6.11, 4.66], [8.68, 4.47, 2.01], [6.19, 9.47, 11.4], [10.89, 0.61, 11.36], [2.2, 1.28, 10.57], [9.0, 1.72, 4.75], [3.14, 2.55, 5.15], [2.97, 3.06, 8.68], [1.17, 11.02, 1.44], [10.29, 3.26, 11.54], [2.79, 5.13, 5.77], [8.03, 7.93, 5.09], [6.51, 1.34, 5.82], [5.23, 3.35, 9.92], [6.84, 9.41, 6.91], [10.54, 9.75, 10.13], [8.2, 8.3, 10.17], [2.13, 7.95, 9.52], [2.02, 0.22, 3.93], [10.16, 4.45, 4.7], [7.36, 0.37, 3.37], [9.94, 6.67, 0.56], [10.03, 1.54, 7.63], [4.62, 4.53, 4.09], [7.08, 5.5, 4.42], [5.86, 0.04, 1.18], [8.35, 10.8, 9.34], [9.41, 8.81, 7.95], [8.5, 1.5, 10.67], [8.81, 5.86, 6.45], [11.15, 9.04, 0.86], [0.68, 1.89, 6.45], [5.76, 9.72, 3.01], [4.81, 7.28, 2.1], [4.93, 3.69, 6.62], [3.77, 5.73, 8.74], [0.98, 3.55, 4.1], [11.39, 4.97, 2.38], [11.34, 1.3, 3.63], [8.46, 8.78, 1.08], [3.93, 10.9, 11.14], [0.4, 2.58, 9.06], [6.28, 6.82, 6.61], [0.65, 9.57, 3.62], [10.38, 9.07, 5.35]], "Si": [[7.36, 8.37, 11.56], [5.66, 8.34, 6.66], [3.91, 4.01, 5.46], [5.5, 6.18, 1.09], [5.51, 10.94, 11.38], [9.75, 1.74, 0.05], [6.39, 1.49, 4.22], [11.56, 4.8, 3.98], [7.65, 0.58, 9.68], [9.93, 8.1, 1.33], [9.15, 9.4, 9.44], [1.86, 2.65, 9.78], [7.54, 6.48, 5.62], [5.96, 11.27, 2.73], [2.86, 11.48, 10.04], [1.69, 10.59, 2.91], [10.7, 9.23, 3.79], [6.14, 4.5, 3.55], [9.55, 4.45, 6.21], [11.3, 2.53, 7.61], [2.06, 6.49, 5.26]]}}, "density": {"method": "The volume that VASP's r²SCAN+rVV10 gave after the learned potential's quench.", "known_error": "It was 4% from the measured density (root mean square) in 45 oxide glasses and dense films.", "g_per_cm3": 2.78}, "thermal_conductivity": {"method": "Calculated by the harmonic theory of Allen and Feldman, in r²SCAN+rVV10 without spin, by our plane-wave PAW DFT code. That relaxed the cell's atoms again at its volume, to 0.003 eV/Å, and found its force constants by perturbation theory, at 500 eV and Γ. They were interpolated to 4×4×4 wavevectors, with the long-ranged forces of the Born charges. A mode's diffusivity sums its couplings to the others by the heat flux, and we gave that sum's delta function a Gaussian's standard deviation of 1.4 meV, which is four spacings of the lower half of the modes. The modes have Bose–Einstein statistics, and the structure is frozen at every temperature. Anharmonicity, the long free paths of sound waves, any electrons' heat and a film's interfaces are left out.", "known_error": "It usually reads low, and it failed its check on films. For about 55 bulk oxide glasses at room temperature, it gave a median 0.8 of the measured value, and 0.65 to 1.1 for eight in ten. About a quarter of those were measured as diffusivities, which we multiplied by our own heat capacities. For 19 oxide and nitride films the median was 0.8 too, but that range was 0.5 to 1.6, and it predicted the changes between one laboratory's films no better than assuming none. In–Zn and In–Ga–Zn oxides read 0.45 to 0.75, and no oxide of Hf or Zr could be checked. Other temperatures are nearly unchecked, and the cold values can be much lower still, as Si₃N₄'s was at 100 K.", "at_300_k_w_per_m_k": 0.61, "along_x_y_and_z_at_300_k_w_per_m_k": [0.64, 0.66, 0.529], "by_temperature_w_per_m_k": {"100 K": 0.343, "150 K": 0.449, "200 K": 0.52, "250 K": 0.571, "300 K": 0.61, "400 K": 0.666, "500 K": 0.702, "600 K": 0.726}}, "dielectric_response": {"method": "Perturbation theory in r²SCAN+rVV10 by our DFT code, on a shifted 2×2×2 mesh, with the ions' part from the harmonic modes at Γ. One soft mode can dominate that part in a cell.", "known_error": "These weren't themselves checked against measurements. In 356 oxide cells both constants were a median 2% above those of a method in VASP, whose static constant erred by about 25% against measured oxides. That one was 1.6 to 1.8 times too high for five of nine films with much La or Zr, and only 0.4 to 0.6 of the four highest measured constants, those of Nb₂O₅, SrTa₂O₆, LaLuO₃ and a bismuth borate.", "electronic_dielectric_constant": 2.62, "static_dielectric_constant": 5.81, "mean_born_charges_e": {"La": 3.85, "Nb": 4.89, "O": -1.85, "Si": 3.52}}, "run_times": ["r²SCAN+rVV10 relaxation, perturbation theory with a field and Allen–Feldman sums in our DFT code (97 atoms): 514 s on 16 vCPUs (AMD EPYC)."]}